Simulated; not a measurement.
{"formula": "Ba3SrTe4", "space_group": "Cmmm", "property": "spin–orbit splittings at the band edges", "method": {"name": "r²SCAN with spin–orbit coupling", "program": "dft", "known_error": "In our tests on 11 semiconductors with no atom heavier than tellurium, r²SCAN's split-off energies were typically 5% under the measured ones (in Carrier and Wei, arXiv:cond-mat/0403409), while its gaps are usually too narrow, and its spin splittings have had only one test against measurement (Sakano et al., arXiv:1205.3005)."}, "notes": ["The bands, and so the gap, were made self-consistent with spin–orbit coupling, with no atom moved.", "The crystal has an inversion, which with time reversal keeps every level twofold, so no band's spins are split.", "Coordinates of k are in the reciprocal axes of the conventional cell.", "The remaining notes are on the crystal's structure and ground state.", "The gap in r²SCAN+rVV10 is typically 20 to 30% too narrow, by our tests.", "With spin–orbit coupling a gap in r²SCAN+rVV10 is usually too narrow, so it needn't be nearer the real one than the gap without."], "values": {"r²SCAN_gap_without_the_coupling_eV": 1.97, "r²SCAN_gap_with_the_coupling_eV": 1.71, "valence_top_at": "Γ", "conduction_bottom_at": "zone-boundary point k = (0, 1, 0.5)", "valence_spin_splitting_meV": 0, "valence_spin_splitting_coefficient_α_eV_Å": 0, "conduction_spin_splitting_meV": 0, "conduction_spin_splitting_coefficient_α_eV_Å": 0}, "structure": {"cell": {"a": 9.805, "b": 13.864, "c": 4.901}, "sites": [["Ba", "2a", 0, 0, 0], ["Ba", "4f", 0.25, 0.25, 0.5], ["Sr", "2b", 0.5, 0, 0], ["Te", "4h", 0.2585, 0, 0.5], ["Te", "4i", 0, 0.2543, 0]], "relaxed_in": "r²SCAN+rVV10", "starting_structure": "a calculated one from the Alexandria database"}, "ground_state": {"method": "r²SCAN+rVV10", "program": "dft", "energy_above_hull_meV_per_atom": 9, "magnetic_order": "none"}, "notes_on_the_results": {"notes": ["Without the coupling, the valence edge at Γ has three levels within 4.1 meV. With it, the second pair of levels there lies 4.5 meV lower than the first, and the third 470 meV lower. The closest fit to one threefold level has a split-off energy of 468 meV. That doesn't count as a value, since without the coupling another level lies 453 meV lower, and the coupling here may be strong enough to mingle the two.", "Without the coupling, the conduction edge isn't a threefold level that lies clear of the other bands, so it gets no split-off energy."]}, "run_times": {"this_property": ["r²SCAN single point, 2 runs (8 atoms): 11 s (32 k-points) and 17 s (120 k-points) on 4 vCPUs (AMD EPYC).", "r²SCAN single point with band energies, 2 runs (8 atoms, 32 k-points): 14 s (bands at 18 k-points) and 25 s (bands at 45 k-points) on 4 vCPUs (AMD EPYC).", "r²SCAN+SOC single point with band energies (8 atoms, 32 k-points, with a search for the band edges over many further k-points): 19 s on 16 vCPUs (AMD EPYC).", "Together these used 9.5 vCPU-minutes."]}}